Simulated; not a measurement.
{"material": "amorphous SiO₂/largely crystalline HfO₂ with an oxide layer of 50% W and 50% Yb, at 10.9×10¹⁴ cations/cm²", "family": "thinner and thicker dipole layers between amorphous silica and largely crystalline hafnia", "design": {"dopant": "Yb", "codopant": "W", "share": 50, "cations": 12}, "added_cations_1e14_per_cm2": {"W": 5.44, "Yb": 5.44}, "method": "Learned potentials made this structure. NEP89 quenched the two films, and PET-MAD relaxed them, and then, with every mass set to 25 u, melted the middle of the stack at 5000 K, held it at 3200 K for 4.5 ps, cooled it to 1400 K in 9 ps and then to 100 K, and relaxed it. r²SCAN in VASP at 420 eV (PAW, Γ point, dipole correction) then relaxed it for up to 12 steps, towards 0.12 eV/Å. Atoms tagged 0 stayed where the potentials put them, and those tagged 2 moved as one body. A threshold shift is the vacuum step of a blank, which is the same stack with a layer of HfO₂, less this stack's. The learned potential is poor for open 4f shells, so it melted Lu in place of Yb, and only the DFT relaxation tells the two apart. There Yb is trivalent, with its 4f electrons held in the core, so their levels are left out of the gap. Our DFT code has no PAW file of Eu, Gd or Yb with 4f in the core, so VASP calculated these cells. The undoped ones are our DFT code's. The blank's layer has as many cations as this one. What HSE06 adds to the blank is taken from a blank with eight. No cell was tested for whether bonds still join the silica to the hafnia.", "check_against_measurements": "At this dose the method failed its check. With La, Al and Y, mean shifts from the blank were 0.37 V off, where predicting no shift gives 0.29, though the three came out in the measured order. From the stack with no layer, which wasn't the check's zero, they were 0.20 V off. The measured values were interpolated or scaled from other doses, and the other elements and quantities are unchecked at this one. No measured shift was compared for W. No measured shift was compared for Yb.", "limits": "There is no silicon channel, gate metal or fixed charge, and the layer was put at the interface by hand. The potentials have no explicit long-range electrostatics. PET-MAD's energies favour large dipoles more than r²SCAN's do, so it probably exaggerates differences between layers. The slab's free faces can set its gap. The melt's height is fixed by an assumed volume for each oxide, which the added thickness mostly repeats.", "note": "This is one small glass. Its step scatters from glass to glass by 0.6 to 1.2 V, depending on the layer, so only the mean of many is a prediction. A state's shares are of its weight inside VASP's PAW spheres, and another division would give other shares.", "zero_of_the_shifts": "The blank only adds HfO₂ to HfO₂, which should shift nothing, yet its vacuum step lies 0.41 ± 0.05 V from that of the stack with no layer, for an unknown cause. So the zero of these shifts is unsure by about that much, and those from the blank were mostly more negative than the measured ones. This layer's mean shift is negative from the blank and positive from the stack with no layer, so the calculation doesn't show which way it moves a threshold.", "threshold_shift_of_all_cells_V": {"mean": -0.281, "standard_error": 0.092, "cells": 128, "mean_from_the_stack_with_no_layer": 0.129}, "r2SCAN": {"vacuum_step_hafnia_less_silica_eV": -2.353, "slab_gap_eV": 1.909, "highest_filled_state_shares": {"O": 0.91, "Si": 0.0, "Hf": 0.0, "W": 0.0, "Yb": 0.09}, "lowest_empty_state_shares": {"O": 0.2, "Si": 0.0, "Hf": 0.03, "W": 0.75, "Yb": 0.02}, "threshold_shift_V": 0.9, "largest_force_left_eV_per_angstrom": 0.684, "dopants": {"W": {"effective_coordination_number": 5.0, "oxygen_bond_angstrom": 1.869, "share_of_its_oxygens_on_Si": 0.11, "share_of_its_oxygens_on_Hf": 0.43}, "Yb": {"effective_coordination_number": 5.16, "oxygen_bond_angstrom": 2.194, "share_of_its_oxygens_on_Si": 0.44, "share_of_its_oxygens_on_Hf": 0.28}}, "Si_O_Si_bridges": 41, "oxygens_on_one_Si": 14, "O_O_bonds": 0}, "structure_from_the_learned_potentials": {"cell_angstrom": [10.5, 10.5, 31.0], "elements": "O Si O Si O O Si Si O Si O Si O O O O Si O O O O Si Si O O O Si O O O O O Si O O O O Si O O O O Si O O Si Si Si O O O Si O O Si O O O O O O Si Si O O O O O Si Si Si Si O O O O O Hf O Hf O Hf O O O O Hf O O O Hf O O O Hf Hf O O O O O Hf O O O Hf O O O O O Hf Hf Hf Hf Hf Hf O O Hf O O O O Hf Hf O Hf O O Hf O Hf O O O O Hf Hf Hf O O O O O W O W O O O O O Yb O O O O O W O Yb Yb O O O O O Yb O W Yb W O O O O O W Yb O O O", "tags": "110001111000001110101000011001101010100010010100000011001001111111111100121211121111221212211211111221221222122112122122212212122222111122121211111111111111111111111111111111111111111", "positions_angstrom": [[2.934, 9.2, 10.757], [5.895, 5.248, 12.203], [5.775, 4.204, 5.263], [0.482, 7.724, 5.907], [7.397, 4.171, 7.273], [7.64, 7.481, 16.235], [5.573, 0.291, 10.023], [4.314, 8.829, 11.591], [4.848, 1.754, 10.115], [7.151, 4.893, 5.826], [1.87, 5.605, 8.142], [2.647, 4.184, 8.152], [4.549, 8.046, 6.164], [10.038, 4.964, 7.138], [9.266, 6.13, 12.008], [6.432, 5.651, 10.68], [6.024, 6.866, 9.708], [0.224, 9.252, 5.362], [7.39, 7.78, 9.566], [6.677, 8.81, 7.277], [2.711, 2.068, 11.726], [1.114, 0.074, 5.815], [10.056, 5.0, 5.507], [2.691, 8.866, 8.068], [0.391, 0.531, 7.183], [8.102, 2.26, 14.107], [7.0, 2.497, 12.912], [0.072, 7.45, 7.482], [1.223, 1.496, 5.034], [10.069, 5.912, 9.568], [7.666, 1.685, 11.649], [8.544, 4.627, 5.002], [3.104, 9.833, 9.27], [0.797, 4.043, 5.026], [3.082, 3.274, 14.511], [3.434, 2.932, 5.318], [7.042, 10.435, 9.442], [5.918, 7.465, 6.796], [4.088, 4.281, 7.417], [10.306, 6.548, 5.024], [9.753, 6.794, 14.75], [8.363, 1.619, 7.368], [0.286, 5.98, 8.163], [2.836, 3.516, 9.616], [2.669, 10.062, 5.868], [4.55, 2.626, 14.867], [9.507, 0.617, 7.99], [7.537, 9.067, 8.623], [5.611, 6.534, 8.088], [2.092, 7.518, 5.855], [8.942, 9.605, 8.095], [4.738, 3.371, 6.221], [9.27, 3.627, 10.718], [9.538, 1.288, 9.538], [7.131, 2.637, 7.758], [1.788, 3.089, 7.28], [1.042, 6.451, 16.668], [5.706, 2.26, 6.991], [6.842, 6.506, 5.859], [2.448, 8.716, 15.829], [4.681, 9.982, 8.936], [8.462, 2.266, 10.311], [2.365, 7.392, 16.684], [4.915, 7.624, 10.637], [6.957, 4.036, 12.522], [5.385, 10.076, 11.464], [1.562, 5.425, 14.113], [2.492, 0.842, 9.315], [3.211, 2.015, 10.224], [9.929, 5.074, 10.915], [1.808, 2.898, 5.642], [3.081, 8.616, 6.502], [2.244, 10.352, 18.39], [2.102, 8.913, 25.994], [9.139, 0.087, 22.271], [5.602, 8.911, 25.989], [9.239, 7.857, 21.93], [2.156, 4.006, 20.518], [9.059, 5.403, 22.241], [3.853, 2.514, 25.556], [9.646, 4.141, 13.807], [3.79, 1.422, 21.84], [3.791, 10.238, 20.576], [5.563, 9.045, 16.094], [3.855, 3.983, 24.165], [7.354, 3.982, 24.174], [5.605, 4.069, 20.738], [2.111, 6.47, 25.938], [3.763, 5.338, 20.464], [0.352, 3.986, 24.177], [7.352, 2.509, 25.56], [10.345, 3.601, 16.159], [5.774, 0.027, 22.06], [9.102, 6.469, 25.945], [3.765, 6.696, 21.97], [0.437, 1.298, 21.835], [5.377, 4.489, 18.655], [2.101, 0.172, 22.4], [2.104, 5.347, 22.328], [2.106, 3.662, 25.985], [7.356, 1.257, 23.974], [9.209, 9.151, 20.36], [3.861, 6.512, 23.979], [0.345, 1.26, 23.979], [8.039, 0.468, 19.995], [5.605, 5.101, 24.462], [0.35, 9.232, 24.18], [7.355, 6.51, 23.983], [7.175, 5.582, 20.44], [3.851, 9.232, 24.173], [9.1, 3.661, 25.993], [8.897, 4.352, 20.164], [4.138, 6.086, 18.549], [3.854, 7.763, 25.566], [2.098, 8.876, 19.933], [0.352, 7.765, 25.573], [9.102, 5.102, 24.469], [2.115, 2.662, 22.024], [5.604, 1.218, 25.926], [7.353, 7.762, 25.57], [3.851, 1.257, 23.974], [0.452, 10.381, 20.231], [7.355, 9.229, 24.175], [5.604, 6.468, 25.939], [0.351, 6.579, 21.775], [0.351, 2.514, 25.564], [5.543, 2.512, 22.12], [5.603, 10.345, 24.456], [0.354, 6.512, 23.988], [9.1, 8.913, 25.998], [2.101, 10.349, 24.462], [5.6, 3.66, 25.986], [7.39, 6.825, 21.95], [2.591, 7.656, 18.311], [9.037, 2.673, 18.828], [9.371, 2.615, 21.735], [2.101, 1.222, 25.93], [9.101, 10.349, 24.463], [7.597, 1.58, 21.848], [2.106, 5.102, 24.463], [10.036, 0.624, 17.668], [9.099, 1.219, 25.936], [3.895, 2.707, 20.12], [5.534, 5.363, 22.361], [1.952, 2.251, 17.222], [10.351, 5.724, 13.518], [5.439, 7.914, 22.22], [5.412, 9.178, 20.738], [7.29, 3.066, 20.504], [4.164, 7.79, 20.152], [7.566, 10.363, 17.278], [4.29, 1.301, 15.771], [2.099, 7.857, 21.745], [5.882, 5.941, 15.559], [2.75, 4.484, 18.24], [3.632, 6.296, 16.415], [6.145, 1.803, 18.512], [4.382, 4.771, 12.058], [8.48, 8.372, 18.529], [1.057, 1.185, 18.35], [5.538, 2.163, 13.606], [2.611, 3.981, 12.513], [1.909, 4.423, 16.145], [1.026, 2.32, 19.815], [6.007, 6.178, 13.544], [7.904, 2.325, 16.628], [0.315, 7.834, 19.939], [7.22, 2.699, 9.358], [4.33, 2.793, 17.85], [4.044, 8.721, 13.157], [7.846, 1.39, 18.346], [3.976, 9.773, 14.946], [6.783, 8.619, 17.366], [0.844, 4.96, 11.715], [5.765, 7.111, 17.896], [5.84, 9.449, 18.997], [7.227, 8.591, 20.829], [0.415, 5.022, 20.424], [8.707, 3.399, 15.468], [9.47, 6.828, 17.281], [7.809, 4.886, 15.71], [5.145, 3.791, 15.887], [9.031, 5.317, 18.483]]}, "structure_after_r2SCAN": {"cell_angstrom": [10.5, 10.5, 31.0], "elements": "O Si O Si O O Si Si O Si O Si O O O O Si O O O O Si Si O O O Si O O O O O Si O O O O Si O O O O Si O O Si Si Si O O O Si O O Si O O O O O O Si Si O O O O O Si Si Si Si O O O O O Hf O Hf O Hf O O O O Hf O O O Hf O O O Hf Hf O O O O O Hf O O O Hf O O O O O Hf Hf Hf Hf Hf Hf O O Hf O O O O Hf Hf O Hf O O Hf O Hf O O O O Hf Hf Hf O O O O O W O W O O O O O Yb O O O O O W O Yb Yb O O O O O Yb O W Yb W O O O O O W Yb O O O", "tags": "110001111000001110101000011001101010100010010100000011001001111111111100121211121111221212211211111221221222122112122122212212122222111122121211111111111111111111111111111111111111111", "positions_angstrom": [[2.949, 9.17, 10.754], [6.022, 5.057, 12.183], [5.775, 4.204, 5.263], [0.482, 7.724, 5.907], [7.397, 4.171, 7.273], [8.07, 6.798, 15.949], [5.592, 0.219, 10.04], [4.326, 8.697, 11.539], [4.892, 1.691, 10.127], [7.151, 4.893, 5.826], [1.87, 5.605, 8.142], [2.647, 4.184, 8.152], [4.549, 8.046, 6.164], [10.038, 4.964, 7.138], [9.425, 6.023, 12.117], [6.516, 5.577, 10.681], [6.056, 6.795, 9.701], [0.224, 9.252, 5.362], [7.38, 7.772, 9.57], [6.677, 8.81, 7.277], [2.734, 1.934, 11.671], [1.114, 0.074, 5.815], [10.056, 5.0, 5.507], [2.691, 8.866, 8.068], [0.391, 0.531, 7.183], [8.212, 1.956, 14.088], [7.161, 2.231, 12.839], [0.072, 7.45, 7.482], [1.223, 1.496, 5.034], [10.158, 5.895, 9.616], [7.887, 1.528, 11.578], [8.544, 4.627, 5.002], [3.117, 9.806, 9.266], [0.797, 4.043, 5.026], [3.45, 2.845, 14.483], [3.434, 2.932, 5.318], [7.061, 10.427, 9.445], [5.918, 7.465, 6.796], [4.088, 4.281, 7.417], [10.306, 6.548, 5.024], [10.328, 6.667, 14.85], [8.363, 1.619, 7.368], [0.286, 5.98, 8.163], [2.883, 3.491, 9.608], [2.669, 10.062, 5.868], [4.863, 2.078, 14.737], [9.507, 0.617, 7.99], [7.537, 9.067, 8.623], [5.611, 6.534, 8.088], [2.092, 7.518, 5.855], [8.942, 9.605, 8.095], [4.738, 3.371, 6.221], [9.365, 3.603, 10.729], [9.634, 1.289, 9.502], [7.131, 2.637, 7.758], [1.788, 3.089, 7.28], [1.477, 5.677, 16.84], [5.706, 2.26, 6.991], [6.842, 6.506, 5.859], [2.868, 7.907, 15.945], [4.703, 9.914, 8.951], [8.567, 2.255, 10.267], [2.821, 6.596, 16.821], [4.885, 7.486, 10.591], [7.02, 3.781, 12.521], [5.414, 9.934, 11.451], [1.662, 4.771, 14.203], [2.54, 0.824, 9.246], [3.252, 1.972, 10.173], [10.043, 5.037, 10.95], [1.808, 2.898, 5.642], [3.081, 8.616, 6.502], [2.64, 9.62, 18.358], [2.818, 7.794, 25.78], [9.782, -1.006, 22.1], [6.319, 7.792, 25.776], [9.892, 6.74, 21.787], [2.897, 2.929, 20.419], [9.785, 4.299, 22.053], [4.569, 1.394, 25.342], [9.502, 4.122, 13.947], [4.549, 0.337, 21.618], [4.487, 9.088, 20.423], [5.91, 8.346, 16.063], [4.572, 2.864, 23.951], [8.071, 2.863, 23.96], [6.375, 2.994, 20.456], [2.827, 5.351, 25.724], [4.508, 4.19, 20.329], [1.068, 2.867, 23.963], [8.068, 1.39, 25.346], [10.763, 2.894, 15.8], [6.43, -1.065, 21.957], [9.818, 5.35, 25.731], [4.499, 5.582, 21.776], [1.133, 0.299, 21.668], [6.021, 3.529, 18.468], [2.728, -1.001, 22.066], [2.826, 4.264, 22.159], [2.822, 2.543, 25.772], [8.073, 0.138, 23.76], [9.78, 8.086, 20.212], [4.577, 5.392, 23.766], [1.061, 0.141, 23.765], [8.598, -0.615, 19.834], [6.321, 3.981, 24.248], [1.066, 8.112, 23.966], [8.072, 5.39, 23.769], [7.938, 4.4, 20.272], [4.567, 8.112, 23.959], [9.817, 2.541, 25.78], [9.694, 3.259, 19.983], [4.743, 5.107, 18.439], [4.57, 6.643, 25.352], [2.564, 8.163, 19.925], [1.068, 6.646, 25.359], [9.819, 3.982, 24.256], [2.912, 1.558, 21.964], [6.32, 0.098, 25.712], [8.069, 6.642, 25.356], [4.568, 0.137, 23.76], [0.887, 9.446, 20.091], [8.071, 8.11, 23.962], [6.32, 5.348, 25.725], [1.068, 5.555, 21.58], [1.067, 1.394, 25.35], [6.354, 1.426, 21.825], [6.32, 9.226, 24.243], [1.071, 5.393, 23.774], [9.817, 7.793, 25.784], [2.817, 9.229, 24.249], [6.316, 2.54, 25.772], [8.095, 5.673, 21.778], [3.242, 6.855, 18.411], [10.108, 1.482, 18.762], [10.005, 1.537, 21.6], [2.817, 0.102, 25.716], [9.817, 9.23, 24.25], [8.298, 0.48, 21.634], [2.822, 3.983, 24.25], [10.384, -0.536, 17.505], [9.815, 0.099, 25.723], [4.605, 1.618, 19.955], [6.287, 4.239, 22.146], [2.058, 1.439, 17.036], [10.567, 5.495, 13.574], [6.128, 6.834, 22.19], [6.096, 8.032, 20.64], [8.053, 1.876, 20.002], [5.175, 6.5, 19.997], [8.071, 9.514, 17.126], [4.588, 0.724, 15.631], [2.871, 6.741, 21.458], [6.242, 5.282, 15.481], [3.364, 3.475, 18.169], [4.005, 5.446, 16.415], [6.71, 0.801, 18.243], [4.503, 4.587, 12.075], [8.99, 7.383, 18.369], [1.291, 0.362, 18.22], [5.734, 1.692, 13.403], [2.748, 3.748, 12.563], [2.26, 3.67, 16.185], [1.794, 1.288, 19.849], [6.218, 5.901, 13.563], [8.545, 1.608, 16.689], [0.928, 6.91, 19.873], [7.288, 2.702, 9.365], [4.939, 1.856, 17.677], [4.094, 8.431, 13.088], [8.479, 0.463, 18.25], [4.221, 9.122, 14.999], [7.236, 7.816, 17.178], [0.969, 4.832, 11.762], [6.268, 6.163, 17.57], [6.479, 8.438, 18.896], [7.889, 7.432, 20.693], [1.158, 3.988, 20.287], [9.01, 2.86, 15.49], [9.835, 5.873, 17.105], [8.213, 4.317, 16.15], [5.673, 3.082, 15.765], [9.803, 4.23, 18.343]]}, "run_times": ["melt and quench of 2 cells with the learned potential PET-MAD, 64 runs (183 atoms): 2,363 to 5,221 s each on 4 vCPUs (AMD EPYC, Intel Xeon).", "r²SCAN relaxation in VASP, 128 runs (183 atoms): 1,918 to 6,652 s each on 16 vCPUs (AMD EPYC, Intel Xeon).", "HSE06 single point in VASP, 4 runs (183 atoms): 1,917 to 3,871 s each on 16 vCPUs (AMD EPYC)."]}